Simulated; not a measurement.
{"formula": "Mg2IrIn", "space_group": "I-4m2", "property": "Mössbauer parameters", "of": {"nucleus": "193Ir"}, "method": {"name": "r²SCAN", "program": "dft", "known_error": "These runs use's own PAW data, which differ from the ground state's."}, "notes": ["Spin–orbit coupling is left out, which can move the gradients at and beside Ir and In. In our tests it moved some heavy elements' by next to nothing, and Bi's in Bi₂Se₃ by over half."], "caution": "The crystal's structure or ground state is in some doubt; see the notes after the results.", "structure": {"cell": {"a": 4.11, "c": 8.219}, "sites": [["Mg", "2a", 0, 0, 0], ["Mg", "2c", 0, 0.5, 0.25], ["Ir", "2b", 0, 0, 0.5], ["In", "2d", 0, 0.5, 0.75]], "relaxed_in": "r²SCAN", "starting_structure": "a calculated one from the Alexandria database"}, "values": {"sites": {"Ir": {"isomer_shift_mm_per_s": -0.33, "quadrupole_splitting_mm_per_s": -1.48, "Vzz_1e21_V_per_m2": -9.62, "asymmetry": 0, "Vzz_axis": "along c"}}}, "ground_state": {"method": "r²SCAN", "program": "dft", "energy_above_hull_meV_per_atom": 63, "magnetic_order": "none"}, "notes_on_the_results": {"notes": ["The parameters are for atoms at rest. Velocities are for the γ ray of 73 keV. The splitting has the sign of eQVzz, for the ground level's tabulated quadrupole moment Q of +751 mb (Stone, IAEA, INDC(NDS)-0833, 2021).", "By Löwdin's projections in the DFT code, Ir's d orbitals hold 8.52 electrons, and dxy + dx²−y² − (dxz + dyz)/2 − dz² is +0.14, with z along the axis of Vzz. These counts move charge from anions to cations, so they compare only between sites with like neighbours, and to about 0.03 electron. A positive imbalance makes Vzz more positive, but uneven p orbitals, which aren't counted, often outweigh it.", "The isomer shift is against Ir metal, from the density at the nucleus by a straight line that is fitted to the measured shifts of 7 sites. So few sites make the known error itself unsure, and five of them are complex ions, which we calculated in salts of our own choice.", "The remaining notes are on the crystal's structure and ground state.", "The crystal lies 63 meV per atom above another structure of this formula, one from OQMD in space group P6_3/mmc."]}, "run_times": {"this_property": ["r²SCAN single point with electric field gradients (4 atoms, 16,000 k-points): 2.7 min on 4 vCPUs (Intel Xeon).", "r²SCAN single point with electric field gradients on a coarser k-mesh as a check (4 atoms, 5,488 k-points): 57 s on 4 vCPUs (Intel Xeon).", "r²SCAN single point (4 atoms, 3,200 k-points): 32 s on 4 vCPUs (Intel Xeon).", "Together these used 17 vCPU-minutes."]}}